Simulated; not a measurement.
{"material": "amorphous Ca₀.₉La₀.₁O₁.₀₅ on GaN", "family": "amorphous insulators on GaN and silicon carbide", "design": {"channel": "GaN", "host": "Ca", "guest": "La", "share": 0.1, "nitrogen": 0}, "what": "band alignment of amorphous Ca₀.₉La₀.₁O₁.₀₅ on GaN(0001)", "method": "The line-up is the mean of 4 stacks in r²SCAN, and the insulator's edges are the median of 3 vibrating cells in dielectric-dependent PBE0. All were quenched with the learned potential PET-MAD. The channel's edges are HSE06's, with spin–orbit coupling. The code is our DFT code, but for the channel's lattice and spin–orbit shift and the permittivity, which are VASP's. The interfaces are abrupt, with no interlayer. A stack has a gap if r²SCAN gives it over 0.3 eV at its one k-point. The others are averaged in, and the barriers are unsound if they are the majority. VASP is version 6.6.1, in our patched build r9 for the channel, and our patched build r10 for the permittivity. Stacks and cells of the glass are tested by their structures, with limits of our own, and those that fail are left out of the means. A stack fails if no chain of bonds leads through its insulator, if it holds a molecule of N₂, or if it partly crystallised. A cell of the glass fails for either of the last two reasons, and also counts as partly crystallised if neighbouring cations' bond-order vectors q₆ overlap by over 0.5 on average. One with a bond between two anions is also run in r²SCAN on 2×2×2 k-points, and fails unless it has a gap of at least 0.5 eV there. Any that fail several tests are counted under only one. The method's own check against measurements was made without these tests. PET-MAD gives forces in two ways, as the gradient of its energy and by a quicker direct prediction, which needn't agree with it. The glass alone was quenched with the gradient. The stacks, and the glasses in the method's own check against measurements, were quenched with the direct forces. On average, the middles of the stacks' films are 76% as dense as the glass. The optical permittivity is from r²SCAN in VASP.", "check_against_measurements": {"summary": "Barriers for holes were compared with 18 photoemission values from three groups, mostly of simple oxides on GaN. A change of insulator within one group's values was 0.63 eV off, against 1.03 eV for predicting no change, but among the metal oxides alone it was hardly better than predicting no change. Barriers for electrons failed the same check (1.6 eV off, no better than no change), and oxynitrides, the interface's own dipole and the other properties are unchecked.", "properties": {"barrier for holes": {"bar": "missed, with an error in a change of 0.63 eV, where 0.5 was allowed and predicting no change gives 1.03", "least_change_taken_as_resolved": "0.65 eV"}}, "failed": {"barrier for electrons": "an error in a change of 1.63 eV, against a bar of 0.50 and 1.60 for predicting no change"}}, "known_limit": "Against 12 measured cases on GaN and SiC, ten of this method's conduction edges were within about 0.8 eV, as often high as low. MgO's was about 3 eV too low, and that of an oxide of Al and Ti 1.5 eV too high. So a change in the barrier for electrons between insulators was no better than predicting none.", "caveats": ["By our own rule, a cell is partly crystallised if its cations' strongest Bragg peak is over half a perfect crystal's. Glassy ones have 0.15 to 0.4 of it, and some lie between.", "The hybrid's gaps of these glasses can miss those of real films by about 2 eV either way. Silica's is 9.9 eV against a measured 8.9 (Afanas'ev and Stesmans, 2000), and MgO's barriers on GaN are 2.3 eV for holes and 0.1 for electrons, against a measured 1.2 and 2.8 (Supardan and colleagues, 2019)."], "percent_of_stacks_with_a_gap": null, "channel_gap_ev": 3.154, "values": {"electron_barrier_ev": null, "hole_barrier_ev": null, "insulator_gap_ev": 5.241, "density_g_cm3": 3.444, "optical_permittivity": 3.484}, "standard_errors_of_sampling": {"electron_barrier_ev": null, "hole_barrier_ev": null, "insulator_gap_ev": 0.015, "density_g_cm3": 0.055, "optical_permittivity": 0.048}, "tests_of_the_structures": {"stacks": {"calculated": 10, "passed": 4, "partly_crystallised": 5, "split_apart": 1}, "cells_of_the_glass": {"calculated": 6, "passed": 3, "partly_crystallised": 3}}, "definitions": "The barrier for holes is the channel's valence edge less the insulator's, and that for electrons is the insulator's conduction edge less the channel's. By our own rule, the glass's valence edge passes over one filled level for every 20 anions, which in oxides usually puts it 0.2 to 0.7 eV under the highest, and with nitrogen can put it further. Its conduction edge passes over up to as many empty levels that are spread over fewer than ten atoms.", "notes_on_the_results": {"why_null": "Values of percent_of_stacks_with_a_gap, electron_barrier_ev and hole_barrier_ev that aren't known to be sound are left out."}, "run_times": ["r²SCAN and HSE06 on the channel's crystal in our DFT code (4 atoms): 11 s on 16 vCPUs (Intel Xeon).", "melt and quench of the insulator on the channel with PET-MAD, 10 runs (292 atoms): 923 to 1,870 s each on 16 vCPUs (AMD EPYC, Intel Xeon).", "r²SCAN relaxation of the stack in our DFT code, 10 runs (382 atoms): 639 to 1,690 s each on 16 vCPUs (Intel Xeon).", "melt, quench and vibrations of the glass with PET-MAD, on its energy's gradient, 6 runs (115 atoms): 3,097 to 3,681 s each on 4 vCPUs (AMD EPYC).", "r²SCAN relaxation of the glass in our DFT code, 6 runs (115 atoms): 182 to 1,508 s each on 16 vCPUs (AMD EPYC, Intel Xeon).", "levels of the glass in our DFT code, once with HSE06 and twice with dielectric-dependent PBE0, 6 runs (115 atoms): 316 to 742 s each on 16 vCPUs (AMD EPYC, Intel Xeon)."]}